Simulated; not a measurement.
{"formula": "Cr1.5Fe0.5B", "space_group": "I4/mcm", "property": "random alloy", "of": {"alloy": "(Cr1-xFex)2B", "x": 0.25}, "method": {"name": "r²SCAN on a special quasirandom cell of 60 atoms, at 0 K and without the entropy of mixing", "program": "The DFT code, and icet 4.0 for the arrangement", "known_error": "We have no test on such alloys, and in our tests on eight alloys of two metals, the mixing energy missed the measured or fitted one by 17 meV per atom on average, and by 48 in Cu–Au."}, "notes": ["In our tests on metals, r²SCAN made strong magnets' moments 14% too large on average, and gave moments to many that have no magnetic order, which can also shift a mixing energy.", "The formation energy is relative to antiferromagnetic bcc Cr, ferromagnetic bcc Fe and α-rhombohedral B.", "r²SCAN puts the magnetic metals Cr, Fe and Co too low in energy beside many of their compounds, so one that has been made can seem unstable, most of all where that element is among its competing phases. In our tests, the formation energies of CoSb, Co₂P, Zr₂Co, HfCo₂, FeGe, FeSi and Cr₃Si lay about 0.1 to 0.2 eV per atom above measured ones, but those of Pt's alloys with Cr or Fe (CrPt₃, FePt, FePt₃ and Fe₃Pt) lay about as far below."], "values": {"mixing_energy_meV_per_atom": 42.5, "interaction_parameter_eV_per_shared_site": 0.34, "formation_energy_eV_per_atom": -0.181, "net_spin_moment_μB_per_atom": 0.35, "mean_sizes_of_spin_moments_in_atomic_spheres_μB": {"Cr": 0.28, "Fe": 2.15}, "density_g_per_cm3": 7.02, "volume_Å3_per_atom": 9.2, "volume_above_vegards_law_percent": -0.1}, "structure": {"cell": {"a": 5.106, "c": 4.235}, "sites": [[{"Cr": 0.75, "Fe": 0.25}, "8h", 0.1656, 0.6656, 0], ["B", "4a", 0, 0, 0.25]], "relaxed_in": "r²SCAN", "starting_structure": "one between the relaxed Cr2B and Fe2B, both begun in the structure of Cr2B, which is a measured one from the Crystallography Open Database"}, "ground_state": {"method": "r²SCAN", "program": "dft", "energy_above_hull_meV_per_atom": 102}, "notes_on_the_results": {"notes": ["Among measured and predicted phases the hull is of CrB (I4_1/amd), Cr and Fe, and lies 60 meV per atom below the end members in this structure, from which the mixing energy is taken.", "The mixing energy takes the end members on the cell's own k-points, and would be 42.4 meV per atom with them on their usual meshes. In our tests on small cells of metals, the k-points left errors of up to 4 meV per atom in the mixing energy.", "The cell's spins were started in the ferromagnetic order that was found for Fe2B. No other start was tried, so a lower state may exist, and a real alloy's spins may be disordered. The mixing energy is taken from each end member's own lowest state, which for Cr2B has no moments.", "Of its spins, 9 of the 19 on Cr ended against the net moment, and none had turned over.", "The structure is the supercell's average, in Cr2B's symmetry, and the atoms lie up to 0.09 Å from its sites. A learned potential took the relaxation's first steps, and DFT finished it.", "Another structure of this formula, one from OQMD in space group Fmm2, lies 4 meV per atom below the crystal, which counts as a tie, and has nearly the same volume."]}, "run_times": {"this_property": ["r²SCAN single point, 19 runs: from 4 s (6 atoms, 9×9×9 k-mesh, light settings) to 26 s (6 atoms, 9×9×9 k-mesh, spin-polarised, light settings) on 4 vCPUs, summing to 3.1 min.", "r²SCAN relaxation, 4 runs: from 7 s (6 atoms, 9×9×9 k-mesh, 4 steps) to 64 s (6 atoms, 9×9×9 k-mesh, spin-polarised, 10 steps) on 4 vCPUs, summing to 1.8 min.", "r²SCAN relaxation, 2 runs (spin-polarised): 14 s (12 atoms, 300 k-points, 9 steps) and 28 s (6 atoms, 9×9×9 k-mesh, 13 steps) on 16 vCPUs (Intel Xeon).", "r²SCAN single point with band energies (6 atoms, 768 k-points, bands at 349 k-points): 6 s on 4 vCPUs (Intel Xeon 6975P-C).", "The learned potential PET-OMat, first guess at the structure, which DFT may not use (6 atoms): 11 s on 4 vCPUs (AMD EPYC).", "r²SCAN single point, 13 runs: from 8 s (6 atoms, 192 k-points, spin-polarised) to 24 s (6 atoms, 12×12×12 k-mesh, spin-polarised) on 4 vCPUs (Intel Xeon), summing to 3.2 min.", "r²SCAN single point, 5 runs: from 8 s (6 atoms, 1,800 k-points) to 16 min (60 atoms, 180 k-points, spin-polarised) on 16 vCPUs, summing to 17 min.", "r²SCAN relaxation, 5 runs (spin-polarised): from 6 s (6 atoms, 12×12×12 k-mesh, 6 steps) to 33 min (60 atoms, 75 k-points, 7 steps) on 16 vCPUs, summing to 34 min.", "r²SCAN single point with band energies (6 atoms, 12×12×12 k-mesh, bands at 349 k-points, spin-polarised): 10 s on 16 vCPUs (Intel Xeon).", "The learned potential PET-OMat, relaxations of the shaken end members, with the choice of their supercell (60 atoms): 33 s on 4 vCPUs (Intel Xeon).", "icet and the learned potential PET-OMat, search for a special quasirandom structure, and its relaxation to start DFT from (60 atoms): 32 s on 4 vCPUs (Intel Xeon).", "Together these used 15 vCPU-hours.", "Its runs, timed or not, include those on its pure end members."]}}